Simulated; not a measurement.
{"formula": "Si3PH9", "space_group": "P2_1/c", "property": "orbital make-up of the electronic states", "method": {"name": "r²SCAN+rVV10, with Löwdin's projections of the states", "program": "our DFT code", "known_error": "In our tests on 61 crystals, our DFT code and VASP agreed within 0.05 eV on a centre and 1 point on a share nine times in ten, but another choice of orbitals often changes a share by 10 to 60% of itself, and typically moves a centre by 0.1 eV, or by 0.3 for an early metal's d and 0.7 for a metal's p."}, "notes": ["Our DFT code projects the states on free atoms' orbitals, made orthogonal by Löwdin's method, and our own script averages over energy, so counts and shares are approximate.", "A shell's centre is the mean energy of the middle 80% of its filled states, over all its element's atoms, and its marks are the means around their 10% and 90% points. Its count includes its share of the bonds, so a formally empty shell has one too.", "Energies are from the valence-band top, and states are counted down to −12 eV, or −17 for Si 3p and P 3p. A shell may have gaps between its marks, so its centre is a mean and needn't be a level. Weight in a distant band can pull a mark far out, and the centre too.", "The shares of the highest filled and the lowest empty state are means over any states that are degenerate with them. Those within 0.3 eV can differ, since a flatter band nearby can outweigh that state.", "The rest of the states lies in shells that aren't named, such as most elements' outer s, or in no orbital, as between the atoms.", "The remaining notes are on the crystal's structure and ground state.", "In a crystal of molecules, the gap in r²SCAN+rVV10 was typically 35 to 45% narrower than by G₀W₀ in our tests."], "structure": {"cell": {"a": 5.958, "b": 12.574, "c": 9.425, "beta": 93.57}, "sites": [["Si", "4e", 0.1026, 0.1142, 0.3361], ["Si", "4e", 0.2934, 0.7189, 0.3808], ["Si", "4e", 0.3038, 0.0437, 0.8014], ["P", "4e", 0.2761, 0.6131, 0.1874], ["H", "4e", 0.143, 0.0529, 0.9154], ["H", "4e", 0.1543, 0.6768, 0.4937], ["H", "4e", 0.1746, 0.2138, 0.4098], ["H", "4e", 0.1823, 0.0207, 0.4215], ["H", "4e", 0.1999, 0.11, 0.1947], ["H", "4e", 0.2067, 0.6752, 0.8335], ["H", "4e", 0.2567, 0.1294, 0.6953], ["H", "4e", 0.4631, 0.556, 0.6352], ["H", "4e", 0.469, 0.2275, 0.0642]], "relaxed_in": "r²SCAN+rVV10", "starting_structure": "a calculated one from the Materials Project"}, "values": {"filled_shells": {"Si 3p": {"electrons_per_atom": 2.5, "centre_eV": -2.87, "lower_mark_eV": -5.7, "upper_mark_eV": -1.5}, "P 3p": {"electrons_per_atom": 3.7, "centre_eV": -1.67, "lower_mark_eV": -6.0, "upper_mark_eV": -0.3}, "H 1s": {"electrons_per_atom": 1.1, "centre_eV": -3.65, "lower_mark_eV": -7.7, "upper_mark_eV": -1.6}}, "shares_within_0.3_eV_of_the_valence_band_top_percent": {"P 3p": 65, "H 1s": 17, "Si 3p": 7, "the rest": 11}, "shares_within_0.3_eV_of_the_conduction_band_bottom_percent": {"Si 3p": 43, "H 1s": 19, "P 3p": 10, "the rest": 29}, "shares_of_the_highest_filled_state_percent": {"P 3p": 71, "H 1s": 16, "Si 3p": 4, "the rest": 9}, "shares_of_the_lowest_empty_state_percent": {"Si 3p": 44, "H 1s": 32, "P 3p": 2, "the rest": 22}}, "ground_state": {"method": "r²SCAN+rVV10", "program": "our DFT code", "energy_above_hull_meV_per_atom": 8, "magnetic_order": "none"}, "run_times": {"this_property": ["Our DFT code, r²SCAN+rVV10 single point with density of states (52 atoms, 45 k-points, 300-point k-mesh for the density of states): 67 s on 16 vCPUs (AMD EPYC)."]}}